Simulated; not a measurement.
{"formula": "Mg3Nb6O11", "space_group": "P-3m1", "property": "elastic stiffness", "method": {"name": "r²SCAN, from the stresses under strains of about 1% with the atoms relaxed, at 0 K", "program": "dft", "known_error": "In our tests of r²SCAN on semiconductors and insulators without moments, the bulk modulus was typically 6% from the measured one (167 crystals), and the shear modulus 4%, mostly too high (57)."}, "notes": ["The constants are the independent ones, in Voigt's notation, with x along a and y in the plane of a and b.", "The first three moduli are a polycrystal's, as Hill's means of Reuss's and Voigt's bounds, and they give the sound speeds and the Debye temperature. The hydrostatic bulk modulus is a single crystal's, in the limit of zero pressure. The minimum conductivity is Cahill's estimate of what vibrations alone would carry in the same solid fully disordered, at high temperature, and isn't the crystal's.", "An elastically stable crystal can still have unstable vibrations."], "values": {"bulk_modulus_GPa": 197, "shear_modulus_GPa": 95.2, "young_modulus_GPa": 246, "poisson_ratio": 0.29, "elastically_stable": true, "elastic_constants_GPa": {"C11": 340, "C12": 134, "C13": 123, "C33": 336, "C44": 82.1, "C14": 4.8}, "density_g_per_cm3": 5.66, "hydrostatic_bulk_modulus_GPa": 197, "bulk_modulus_bounds_GPa": [197, 197], "shear_modulus_bounds_GPa": [94.4, 96.0], "universal_anisotropy_index": 0.09, "bulk_over_shear_modulus": 2.07, "young_moduli_along_x_y_z_GPa": [268, 268, 273], "linear_compressibilities_along_x_y_z_per_TPa": [1.65, 1.65, 1.76], "longitudinal_sound_speed_km_per_s": 7.57, "transverse_sound_speed_km_per_s": 4.1, "mean_sound_speed_km_per_s": 4.58, "debye_temperature_K": 598, "minimum_lattice_thermal_conductivity_W_per_m_K": 1.7}, "structure": {"cell": {"a": 6.049, "c": 7.467}, "sites": [["Mg", "1a", 0, 0, 0], ["Mg", "2d", "1/3", "2/3", 0.0764], ["Nb", "6i", 0.1544, 0.8456, 0.653], ["O", "2d", "1/3", "2/3", 0.8124], ["O", "3f", 0.5, 0, 0.5], ["O", "6i", 0.1559, 0.8441, 0.1733]], "relaxed_in": "r²SCAN", "starting_structure": "a measured one from the Crystallography Open Database"}, "ground_state": {"method": "r²SCAN", "program": "dft", "energy_above_hull_meV_per_atom": 0, "magnetic_order": "none"}, "notes_on_the_results": {"notes": ["The remaining notes are on the crystal's structure and ground state.", "At its size, the gap in r²SCAN is typically 20 to 40% too narrow, by our tests, and can be under half the real one."]}, "run_times": {"this_property": ["r²SCAN relaxation in a fixed cell for the elastic constants, 5 runs (20 atoms, 288 k-points): from 29 s (2 steps) to 2.3 min (6 steps) on 16 vCPUs (AMD EPYC), summing to 6.4 min."]}}